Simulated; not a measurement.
{"formula": "Sn4TeS3", "space_group": "Pm", "property": "Mössbauer parameters", "of": {"nucleus": "119Sn"}, "method": {"name": "r²SCAN+rVV10", "program": "dft", "known_error": "In our tests its isomer shifts missed 27 measured ones by 0.12 mm/s on average, and its splittings were typically a quarter off, and too large for tin(II)."}, "notes": ["The parameters are for atoms at rest. Velocities are for the γ ray of 23.87 keV. The splitting has the sign of eQVzz, for the excited level's tabulated quadrupole moment Q of −132 mb (Stone, IAEA, INDC(NDS)-0833, 2021). A site's number counts its element's sites in the structure's order.", "The isomer shift is against CaSnO₃ or SnO₂, from the density at the nucleus by a straight line that is fitted to the measured shifts of 27 sites. How well it ranks similar crystals hasn't been tested.", "Spin–orbit coupling is left out, which can move the gradients at and beside Sn and Te. In our tests it moved some heavy elements' by next to nothing, and Bi's in Bi₂Se₃ by over half.", "Where the asymmetry is near 1, the signs and Vzz's axis say little.", "The remaining notes are on the crystal's structure and ground state.", "Without spin–orbit coupling, a narrow gap in r²SCAN+rVV10 of a compound of Sb, Te, Hg or Tl can be too wide as well as too narrow."], "values": {"sites": {"Sn1": {"isomer_shift_mm_per_s": 3.26, "quadrupole_splitting_mm_per_s": 0.96, "Vzz_1e21_V_per_m2": -11.2, "asymmetry": 0.43, "Vzz_axis": "at 58° to its shortest bond (to S)"}, "Sn2": {"isomer_shift_mm_per_s": 3.29, "quadrupole_splitting_mm_per_s": 0.94, "Vzz_1e21_V_per_m2": -11.2, "asymmetry": 0.24, "Vzz_axis": "at 51° to its shortest bond (to S)"}, "Sn3": {"isomer_shift_mm_per_s": 3.18, "quadrupole_splitting_mm_per_s": 0.73, "Vzz_1e21_V_per_m2": -7.88, "asymmetry": 0.86, "Vzz_axis": "at 55° to its shortest bond (to S)"}, "Sn4": {"isomer_shift_mm_per_s": 3.19, "quadrupole_splitting_mm_per_s": 1.17, "Vzz_1e21_V_per_m2": -14.1, "asymmetry": 0.19, "Vzz_axis": "at 43° to its shortest bond (to S)"}}, "mean_isomer_shift_mm_per_s": 3.23}, "structure": {"cell": {"a": 4.664, "b": 4.065, "c": 11.295, "beta": 90.16}, "sites": [["Sn", "1a", 0, 0, 0], ["Sn", "1a", 0.1955, 0, 0.4691], ["Sn", "1b", 0.4037, 0.5, 0.7254], ["Sn", "1b", 0.702, 0.5, 0.2116], ["Te", "1a", 0.8493, 0, 0.7415], ["S", "1a", 0.3414, 0, 0.2413], ["S", "1b", 0.351, 0.5, 0.9572], ["S", "1b", 0.8361, 0.5, 0.4359]], "relaxed_in": "r²SCAN+rVV10", "starting_structure": "a calculated one, made by putting other elements into a structure from the Materials Project or the Crystallography Open Database and relaxing it with the learned potential PET-OMat"}, "ground_state": {"method": "r²SCAN+rVV10", "program": "dft", "energy_above_hull_meV_per_atom": 32, "magnetic_order": "none"}, "notes_on_the_results": {"notes": ["By Löwdin's projections, Sn1's valence shell holds 1.77 s and 1.85 p electrons, of which the p orbital along the axis of Vzz holds 0.72 electrons, and the two across it 0.57 each on average; Sn2's valence shell holds 1.79 s and 1.79 p electrons, of which the p orbital along the axis of Vzz holds 0.70 electrons, and the two across it 0.54 each on average; Sn4's valence shell holds 1.74 s and 1.81 p electrons, of which the p orbital along the axis of Vzz holds 0.72 electrons, and the two across it 0.54 each on average. These counts move charge from anions to cations, so they compare only between sites with like neighbours, and to about 0.03 electron. In our tests an imbalance of under 0.2 electron followed the gradient poorly. In a few test crystals an s electron was worth about +3.6 mm/s of shift, and a p electron −0.4."]}, "run_times": {"this_property": ["r²SCAN+rVV10 single point with electric field gradients (8 atoms, 192 k-points): 30 s on 4 vCPUs (AMD EPYC).", "r²SCAN+rVV10 single point (8 atoms, 192 k-points): 41 s on 4 vCPUs (AMD EPYC).", "Together these used 4.7 vCPU-minutes."]}}